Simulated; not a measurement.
{"material": "amorphous Ta₃₄Hf₂₉Y₂₄Ti₁₃ oxide", "family": "amorphous high-κ oxides", "design": {"base": "Ta", "second": "Ti", "second_percent": 13, "third": "Y", "third_percent": 24, "fourth": "Hf", "fourth_percent": 29, "nitrogen": 0}, "nominal_atomic_percent": {"Hf": 9.51, "O": 67.21, "Ta": 11.15, "Ti": 4.26, "Y": 7.87}, "method": "One cell of this glass, which learned potentials quenched from the melt and DFT then relaxed. One cell's values scatter about the glass's. Springs kept the hot anions from pairing. So fast a quench leaves more disorder than a real glass has, and the composition may really crystallise or unmix. VASP then calculated the cells in r²SCAN+rVV10 at one k-point, without spin. A cell counts as relaxed if no force is over 0.15 eV/Å. A learned potential proposes how the ions follow a strain or a field, and directions in which it slides are pinned. That can leave one cell's modulus a fifth too high. The moduli are Voigt's averages, an upper bound. Neighbours are counted within 1.32 times the cation's usual distance to its three nearest anions, and their means are over the cations. The mean bond length averages each kind of bond's median. The formation energy is from the elements' crystals and molecules, whose runs had their own cutoff and k-meshes, with no correction. The electrons' responses are plain r²SCAN's. The spectrum is of independent electrons on a finer mesh, with the empty bands raised by HSE06's shift. Tauc's line is fitted where α is 30,000 to 200,000 per cm, and no gap is given where it ends well below the cells' lowest transitions. The index is at 633 nm, from ε∞ in a finite field, with that spectrum's dispersion.", "check_against_measurements": {"summary": "Against measurements on dense films and bulk glasses of oxides and oxynitrides, this method's mean error, and its root-mean-square error in a change, were: density 1% low and 5% (45 cases); Young's modulus 18% low and 21% (29 cases); index 1% high and 3% (34 cases); dielectric constant κ 3% low and 37% (76 cases); Tauc gap 13% low and 23% (31 cases, and 1 with no value). Over amorphous materials of all sorts, they were 1% high and 2% for 50 bond lengths, and 1% high and 13% for 53 coordination numbers. No formation energy or thermal conductivity was compared.", "properties": {"density": {"bar": "met", "least_change_taken_as_resolved": "12%"}, "Young's modulus": {"bar": "missed, with an error in a change of 21% (23% among films), against a bar of 11% and 64% for predicting no change", "least_change_taken_as_resolved": "26%"}, "refractive index": {"bar": "missed, with an error in a change of 4.1% among films, against a bar of 3.5% and 19% for predicting no change", "least_change_taken_as_resolved": "7%"}, "dielectric constant κ": {"bar": "missed, with an error in a change of 37% (45% among films), against a bar of 15% and 90% for predicting no change", "least_change_taken_as_resolved": "57%"}, "Tauc gap": {"bar": "missed, with an error in a change of 23%, against a bar of 9% and 39% for predicting no change", "least_change_taken_as_resolved": "26%"}, "mean bond length": {"bar": "missed, with an error in a change of 2.7% among films, against a bar of 2% and 22% for predicting no change", "least_change_taken_as_resolved": "4%"}, "mean coordination number": {"bar": "missed, with an error in a change of 13% (15% among films), against a bar of 10% and 69% for predicting no change", "least_change_taken_as_resolved": "17%"}}}, "atoms_in_the_cell": {"Hf": 10, "O": 70, "Ta": 12, "Ti": 4, "Y": 8}, "density_g_per_cm3": 7.495, "youngs_modulus_gpa": 130.509, "mean_coordination": 6.5, "mean_bond_length_angstrom": 2.117, "formation_energy_ev_per_atom": -3.484, "static_dielectric_constant": 19.687, "refractive_index": 2.109, "tauc_gap_ev": 4.437, "bulk_modulus_gpa": 117.283, "shear_modulus_gpa": 49.641, "electronic_dielectric_constant": 4.291, "hse06_gap_between_levels_at_gamma_ev": 4.248, "failures": [], "structure_from_the_learned_potential": {"cubic_cell_side_angstrom": 11.004, "positions_angstrom": {"Hf": [[2.907, 8.534, 7.868], [5.695, 8.834, 10.987], [3.201, 6.231, 5.726], [4.152, 3.929, 0.583], [1.959, 5.034, 2.921], [5.909, 0.908, 0.468], [1.281, 5.486, 8.05], [5.557, 6.261, 8.674], [0.77, 8.553, 2.787], [6.96, 2.927, 9.119]], "O": [[8.981, 7.484, 10.773], [0.605, 3.556, 8.649], [2.414, 9.667, 2.998], [4.29, 7.785, 1.146], [5.115, 2.113, 8.185], [1.964, 9.765, 9.411], [2.41, 1.348, 3.749], [7.724, 3.552, 5.862], [5.814, 7.047, 3.555], [2.019, 6.991, 9.233], [3.328, 8.425, 5.43], [1.631, 8.375, 0.671], [9.907, 8.12, 7.079], [8.727, 10.19, 5.841], [7.588, 6.939, 7.756], [10.45, 0.222, 7.677], [7.525, 5.535, 3.31], [6.651, 8.962, 4.843], [10.524, 3.616, 0.058], [4.33, 7.08, 7.336], [1.622, 5.03, 4.865], [5.797, 0.974, 5.965], [1.848, 0.464, 1.013], [9.806, 4.256, 4.539], [10.384, 6.001, 9.243], [8.389, 9.18, 8.577], [8.492, 7.246, 5.144], [8.2, 9.59, 2.944], [4.578, 10.822, 3.847], [10.797, 2.428, 6.235], [0.7, 6.596, 2.944], [1.402, 9.575, 6.886], [10.599, 9.705, 1.75], [7.976, 1.702, 10.816], [5.656, 2.847, 10.678], [7.02, 1.01, 2.144], [4.215, 8.211, 9.635], [7.363, 1.07, 8.274], [2.178, 1.402, 7.141], [9.031, 3.101, 8.262], [5.537, 10.737, 9.802], [2.911, 4.8, 7.251], [10.358, 1.408, 1.71], [0.428, 0.103, 4.983], [10.411, 5.171, 6.918], [3.499, 6.358, 3.584], [9.212, 7.367, 2.346], [4.827, 10.311, 1.303], [8.365, 3.659, 1.885], [1.044, 3.274, 2.325], [4.896, 5.105, 5.311], [7.599, 10.065, 0.19], [3.78, 4.052, 2.658], [6.987, 7.977, 1.501], [5.685, 5.088, 1.438], [1.495, 6.971, 6.697], [6.519, 7.114, 10.179], [4.243, 5.502, 10.115], [10.215, 9.641, 10.405], [8.732, 1.88, 3.768], [6.179, 4.46, 8.042], [2.415, 3.04, 10.921], [10.983, 8.593, 4.626], [6.35, 9.537, 7.297], [8.067, 4.549, 10.098], [2.504, 5.555, 0.925], [3.883, 10.329, 7.456], [4.302, 1.816, 1.47], [0.348, 1.134, 9.956], [6.107, 3.396, 3.879]], "Ta": [[0.831, 2.362, 0.573], [3.387, 0.448, 2.435], [0.626, 1.758, 7.927], [8.892, 8.93, 1.072], [7.629, 7.774, 3.516], [5.543, 0.26, 7.803], [7.802, 8.626, 6.56], [10.693, 9.827, 6.17], [8.032, 3.755, 3.876], [3.063, 7.033, 10.903], [5.254, 5.176, 3.361], [0.989, 10.05, 10.884]], "Ti": [[9.809, 4.313, 9.543], [8.588, 1.896, 1.603], [9.507, 3.703, 6.484], [9.007, 7.506, 8.846]], "Y": [[2.757, 10.786, 5.523], [7.694, 5.862, 0.864], [0.089, 1.997, 3.947], [4.331, 8.569, 3.485], [8.953, 0.144, 9.395], [5.435, 3.225, 6.265], [7.049, 0.121, 4.253], [10.731, 6.444, 5.148]]}}, "structure_relaxed_by_dft": {"cubic_cell_side_angstrom": 10.983, "positions_angstrom": {"Hf": [[2.784, 8.522, 7.851], [5.672, 8.801, 0.03], [3.173, 6.285, 5.655], [4.166, 3.935, 0.577], [1.96, 5.028, 2.896], [5.927, 0.926, 0.455], [1.249, 5.485, 7.983], [5.439, 6.294, 8.602], [0.872, 8.528, 2.71], [6.954, 3.004, 9.097]], "O": [[9.015, 7.397, 0.02], [0.55, 3.568, 8.638], [2.473, 9.706, 2.916], [4.248, 7.77, 1.149], [5.065, 2.093, 8.229], [1.889, 9.728, 9.373], [2.536, 1.409, 3.773], [7.695, 3.575, 5.863], [5.768, 7.019, 3.764], [1.972, 6.963, 9.209], [3.284, 8.403, 5.264], [1.609, 8.398, 0.611], [9.948, 8.196, 6.699], [8.781, 10.268, 5.763], [7.313, 6.893, 7.598], [10.399, 0.187, 7.718], [7.421, 5.48, 3.338], [6.747, 8.931, 5.027], [10.456, 3.523, 0.113], [4.247, 7.132, 7.275], [1.606, 5.068, 4.843], [5.665, 0.965, 5.93], [1.853, 0.489, 1.034], [9.777, 4.249, 4.492], [10.216, 5.987, 9.205], [8.731, 8.642, 8.648], [8.468, 7.096, 5.145], [8.098, 9.571, 2.954], [4.664, 10.766, 3.787], [10.731, 2.427, 6.261], [0.691, 6.576, 2.871], [1.438, 9.63, 6.815], [10.583, 9.664, 1.79], [7.976, 1.627, 10.712], [5.718, 2.899, 10.7], [7.081, 0.992, 2.099], [4.256, 8.137, 9.617], [7.362, 1.295, 8.111], [2.153, 1.354, 7.164], [8.966, 3.251, 8.24], [5.621, 10.744, 9.761], [2.892, 4.824, 7.242], [10.366, 1.391, 1.739], [0.524, 0.181, 4.875], [10.429, 5.233, 6.831], [3.495, 6.334, 3.508], [9.151, 7.344, 2.484], [4.853, 10.288, 1.252], [8.323, 3.627, 1.883], [1.077, 3.257, 2.335], [4.799, 5.048, 5.305], [7.519, 9.926, 0.172], [3.773, 4.013, 2.635], [6.892, 7.898, 1.576], [5.642, 5.148, 1.448], [1.503, 7.024, 6.683], [6.672, 7.111, 10.054], [4.24, 5.52, 10.108], [10.056, 9.852, 10.494], [8.72, 1.856, 3.793], [6.077, 4.48, 8.038], [2.423, 3.088, 10.889], [0.09, 8.666, 4.507], [6.867, 9.803, 7.559], [8.052, 4.705, 10.076], [2.479, 5.554, 0.912], [4.004, 10.169, 7.404], [4.304, 1.818, 1.401], [0.524, 1.141, 9.95], [6.068, 3.34, 3.885]], "Ta": [[0.887, 2.34, 0.598], [3.423, 0.473, 2.445], [0.594, 1.709, 7.954], [8.859, 8.934, 1.179], [7.557, 7.738, 3.604], [5.545, 0.285, 7.771], [7.986, 8.482, 6.614], [10.684, 9.903, 6.042], [8.0, 3.678, 3.896], [3.006, 7.037, 10.873], [5.238, 5.134, 3.38], [0.904, 10.131, 10.834]], "Ti": [[9.814, 4.267, 9.569], [8.616, 1.877, 1.497], [9.499, 3.758, 6.463], [8.514, 7.013, 9.234]], "Y": [[2.833, 10.766, 5.495], [7.713, 5.769, 1.056], [0.084, 2.057, 3.962], [4.346, 8.552, 3.355], [8.525, 10.789, 9.148], [5.373, 3.219, 6.288], [7.085, 0.13, 4.303], [10.707, 6.523, 5.057]]}}, "run_times": ["melt and quench on the learned potential PET-MAD-S 1.6 (with VASP's single points, to correct its pressure), 6 runs (97 to 104 atoms): 7,096 to 14,790 s each on 4 vCPUs (AMD EPYC).", "r²SCAN+rVV10 relaxation in VASP, 6 runs (97 to 104 atoms): 1,033 to 2,668 s each on 16 vCPUs (AMD EPYC).", "r²SCAN response to a field in VASP, 4 runs (97 to 104 atoms): 2,264 to 2,887 s each on 16 vCPUs (AMD EPYC).", "r²SCAN+rVV10 force constants in VASP, 4 runs (97 to 104 atoms): 624 to 2,436 s each on 16 vCPUs (AMD EPYC, Intel Xeon).", "r²SCAN+rVV10 elastic constants in VASP, 6 runs (97 to 104 atoms): 1,327 to 2,570 s each on 16 vCPUs (AMD EPYC, Intel Xeon).", "HSE06 levels in VASP, 4 runs (97 to 104 atoms): 295 to 676 s each on 16 vCPUs (AMD EPYC).", "r²SCAN optical spectrum in VASP, 4 runs (97 to 104 atoms): 547 to 1,564 s each on 16 vCPUs (AMD EPYC, Intel Xeon)."]}